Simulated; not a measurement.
{"film": "Ru", "face": "Ru(10-11)", "precursor": "Ru(C2H5)Cp(CO)2", "co_reactants": ["O3"], "abbreviations": {"CpH": "cyclopentadiene, C5H6", "Cp": "cyclopentadienyl, C5H5"}, "about": "A calculated cycle of thermal atomic layer deposition (ALD), in growth on one face of the film itself, so it says nothing of nucleation on another material. Its values are calculated, and use a measurement only where they say so. The precursor and the process may never have been tried, and volatility wasn't calculated. * marks an adsorbed species, (g) a gas and (s) a solid. Formulas show which atoms are joined, and no multiple bonds.", "caveat": "In rev-vdW-DF2's tests of this slab with Cl, CO and an adatom, a finer k-mesh than the energies' moved an energy of adsorption by up to 0.02 eV (1.0%), a wider cell (where the site was the same) by 0.008 eV (0.4%), and more held layers by 0.09 eV (4.8%), where the percentages are of those energies' mean size.", "series": ["Thermal ALD on Ru(10-11) with O3, in which the metal's precursor changes", "Thermal ALD on Ru(10-11) from Ru(C2H5)Cp(CO)2, in which the co-reactant changes", "Thermal ALD from Ru(C2H5)Cp(CO)2 and O3, in which the film or its face changes"], "conditions": "Ru(C2H5)Cp(CO)2 at 10 Pa for 2 s, then O3 at 100 Pa for 10 s, each followed by 5 s in vacuum.", "method": {"slab": "The slab was cut from the crystal at rev-vdW-DF2's lattice (a = 2.711, c = 4.276 Å), and is 6.5 Å thick, with its lowest 50% of atoms held. In rev-vdW-DF2 its surface energy is 10% above that of the lowest face that was tried, (0001).", "dft": "Plane-wave PAW DFT in our DFT code. Each adsorbed fragment and each step was calculated alone on a slab about 11 to 14 Å wide. Learned potentials proposed poses and paths, and rev-vdW-DF2 gave the structures and the adsorbates' harmonic vibrations. r²SCAN+rVV10, optB88-vdW and RPBE are single points on those. optB88-vdW is close kin to rev-vdW-DF2, so their agreement shows little. RPBE has no dispersion, and can leave a molecule unbound on those structures, which acts as a false barrier to its landing, so its kinetics means little for bulky precursors.", "network": "The steps were listed by rule: the loss of each ligand, the scissions of small fragments, chosen transfers of H and of ligands, and the ways to volatile products. A step outside that list may be faster. A metal complex or silane that any of our cycles doses is taken only in the pose in which it lands, even where a step makes it on the face. Some have a form that is lower by 0.2 to about 2 eV, so such a step can be far too slow. A larger ligand breaks down only by the one or two routes that a rough search with the learned potential PET-MAD found easiest, and takes H in one order. That choice matters: for one Ru precursor, adding other cycles' carbon fragments cut the growth 7 to 600 times, and the precursor's own deposition thousands of times.", "rates": "Harmonic transition-state theory, on the adsorbates' own modes less a saddle's lowest, with those under 50 cm⁻¹ raised to that, and ideal gases with their full entropy. There's no tunnelling, and equivalent paths count once. Diffusion and a molecule's landing in its adsorbed state are assumed to have no barrier. An atom joins or leaves a solid, with no barrier, as a bare adatom. On a flat face a lone one usually lies well above the solid, so the last ligand may leave more easily at a real step or island. A metal atom can also do so with one of the face's O, as at a kink, and in a further run with one halogen. Either can give etching, which may or may not be real. Where DFT's layers of a compound film's own elements, or of Al or Zn, gather into islands, atoms also pass straight between those and the solids, which can speed etching as well as growth, though a step's values are a lone adatom's. Other atoms first have to leave theirs.", "simulation": "Our own mean-field rate equations, with 15 sites a nm² and nothing fitted to measurements, ran from the clean face for up to 100 cycles. Residues can go on building up for thousands, so even a growth that isn't marked as still changing may later fall, or stop. By-products never return, one with a metal, Si or B but no C or H leaves no faster than its vapour pressure in that functional allows (where it isn't also a reactant, and the calculated solids and 100 Pa of O2 can make it up; RPBE's is often many powers of ten above the others', and can give false etching), and the face keeps its structure. In a cycle, residues stay on top and block the face, and a solid that their chemical potentials favour is only noted. The precursor was also run by itself, on the steps that all its cycles on this face share, and once more with its metal's carbides, nitrides, oxides and phosphides free to grow and one atomic layer of the film within reach. Any carbon of its own can also become graphite, with no barrier, in a third such run, and in no other. In those three its own O, and its N except on a nitride, are crowded as its other fragments are. No other solid has a surface of its own, so the model can miss the growth of an oxide that ends a real window. The cycles ended sooner only where they repeated exactly, or were very slow to integrate. Any others are marked as still changing if their deposit varied by over 5% plus 0.005 atoms a nm² in the last 30, unless they swing. A swing's mean can depend on the time steps. Bare foreign adatoms that are under 1e-20 a site name no solid, unless the face also holds islands of them, or bare carbon chains.", "crowding": "A fragment's binding weakens as in DFT's layers of it, or of one with the same two or more atoms other than H, and steeply beyond the densest, which a small cell can make too sharp for a large ligand. Any other, and NH3, is raised by the layer's spreading pressure times its van der Waals footprint, and if it's volatile by at most its binding. Any attraction in DFT's layers is left out, unless single atoms gather into islands. A gas with a calculated vapour pressure counts as volatile above 1e-4 Pa, a sharp switch that can itself start or stop the growth. Only this cycle's own layers lend their curves, so another cycle on this face may crowd the same fragment differently. A molecule that may lie on top of the layer takes almost no room, so one that evaporates slowly can pile up past a layer. A metal complex's saddle is raised as its reactants are, and any other by the mean of its two sides. There are no hydrogen bonds between unlike species, so NH3 and H2O are hindered too much. In 5678 of our rev-vdW-DF2 calculations of a fragment or a saddle in a layer of another, made after this rule was chosen, the mean rise was 0.52 eV, and 0.80 eV by this rule, whose mean error was 0.50 eV (77% of the rises' mean size). 40% of those layers were of O, CO, Cl or F, and 75% on pure metals. A full layer can jam, since a step's products need their whole size in it, which can give a false lack of growth. Growth can be very sensitive to those sizes: making one residue 7% smaller cut one cycle's a hundredfold, and giving fragments that differ only in H their own sizes, in place of one, moved some onsets by over 200 K, in several functionals alike. The model also assumes that H crowds only H, that bare metal atoms crowd only each other, that a co-reactant's own O, N, halogen, Si, B, Al or Zn species crowd only each other (but for O beside a halide or oxide precursor), and that all the rest crowd each other. In DFT's layers those groups do crowd each other. The assumption stands in for a real layer's defects and for reactions on top of it, so the groups' amounts can add up to more than a real face holds. One further run has a single group. Where a layer was calculated in two cells, and its lone fragment binds more strongly in the wider one than in the narrower, that gain is left out, as is any smaller repulsion. Here an adsorbed metal atom with two or more O and nothing else is crowded as those O are, since by its footprint it would take the place of a layer of O. DFT's few cells of such oxides among O crowd them less than that, so their escape may be underestimated."}, "checks_against_measurements": ["This model missed our pass mark against published processes (70% of each outcome right, and temperatures within 50 K, better than guessing their median and 75% in order). So did an earlier version, whose cases guided its changes. It ran at its own doses, on flat faces, and is fitted to no case, but wasn't built blind to any. Growth counted, self-limited or not, at any temperature that the paper tried, unless one foreign solid stayed favoured. The figures are rev-vdW-DF2's. Its new cases are too few for a pass. Of 6 processes that grew the metal, it grew it in 3, but all of those are just old cases with one more dose. In 6 that grew an oxide or a nitride, it grew no metal, but nothing else either. For 7 precursors, its temperatures of decomposition were a mean 219 K from the published ones (42% of the absolute temperature; +162 K with its sign), or 120 K (23%; +40 K) if their carbon can become graphite, against 85 K for guessing their median. Many of the published ones are only upper bounds, and one is disputed. On the old cases, which are no test of the changes, it grew the metal in 19 of the 24 that did (RPBE in 4, and rev-vdW-DF2 in 2 if every adsorbate crowds every other), and wrongly in 3 of the 11 that didn't. It was off by 78 K (16%; +58 K) in 18 lowest reported temperatures of growth, against 47 K for guessing, and by 267 K (50%; +255 K) in 8 of decomposition, or 126 K (24%; +37 K) with graphite, against 86 K. Temperatures outside 50 to 650 °C count as those ends, and without graphite 9 of the 15 precursors didn't decompose below 650 °C. Most of the processes that grew the metal burn the ligands of Ru, Rh or Ir, and none confirms the model's growth from a chloride, or of a silicide or an aluminide.", "The model also missed our pass mark on published processes for Co, Cu, Ni, Pt, W and four nitrides, with no silicide or aluminide among them. They were listed beforehand, but the model was then changed after runs on closely related cycles, and a few weren't calculated. In rev-vdW-DF2 it grew the metal in 13 of 15 that did (7 if every adsorbate crowds every other, and 4 in RPBE), though two of those were only a Cu precursor's own decomposition. The count stayed at 13 until more of nitrogen's steps were added, which made it 14, but that came after these results had been seen, so the gain is no test. It grew the metal in just 2 of 12 more that had been set aside as poorer tests. It grew a conducting nitride in 2 of 10 that did, and only from 450 °C. Of 28 that gave an oxide, another nitride or nothing, it wrongly grew the conductor in 11 (4 with that crowding), and nothing in 14. With O₂ or O₃ as the only co-reactant, all 12 processes of Co, Cu, Ni and W really gave oxides, but it gave the metal in 7. It was off by a mean 122 K (23% of the absolute temperature; +89 K with its sign) in 11 lowest reported temperatures of growth, most of all on the nitrides, against 79 K for guessing their median. In 11 temperatures of decomposition, many only bounds and none on Cu or Ni, it was off by 264 K (51%; +264 K), or 135 K (26%; +84 K) with graphite, against 66 K. Those figures count as 650 °C the 2 that didn't grow below that, and the 7 that didn't decompose (1 with graphite).", "Against the tabulated enthalpies of 26 whole reactions of 12 precursors (halides, carbonyls and RuO₄), for each molecule of precursor, the mean absolute error was 1.57 eV (47% of the mean size) in rev-vdW-DF2, 1.59 (47%) in r²SCAN+rVV10, 1.94 (57%) in optB88-vdW and 1.76 (52%) in RPBE. Every one was too far uphill in every method, so the methods' spread doesn't show this error. VASP repeated three of them in all but RPBE, and was a further 0.05 to 0.36 eV uphill (2% to 13% of the error). In rev-vdW-DF2, 93 differences between them of over 0.3 eV (5.1 on average) were 15% off, and 95% had the right sign. So rev-vdW-DF2 missed our pass mark (0.5 eV and 15%). For 3 that burn two precursors' ligands, the mean absolute error was 5.53 eV (8.9% of the mean size) in rev-vdW-DF2, 4.46 (7.1%) in r²SCAN+rVV10, 5.67 (9.1%) in optB88-vdW and 4.88 (7.8%) in RPBE. So rev-vdW-DF2 missed our pass mark (the same).", "Against 15 barriers of small molecules on Ru, Rh, Ir and NiAl, derived from measurements (three are those of functionals that match molecular beams, one of them RPBE), the mean absolute error was 0.41 eV (46% of the mean size) in rev-vdW-DF2, 0.50 (55%) in r²SCAN+rVV10, 0.35 (39%) in optB88-vdW and 0.16 (18%) in RPBE. On average rev-vdW-DF2 put the 7 from the gas 0.56 eV (77%) too low, the 5 splittings on the surface 0.29 eV (31%) too low and the 3 recombinations 0.28 eV (22%) too high. In rev-vdW-DF2, 29 differences between them of over 0.2 eV (0.87 on average) were 58% off, and 86% had the right sign. So rev-vdW-DF2 missed our pass mark (0.2 eV and 25%, with differences under 50% off and 85% right in sign). RPBE met it. Trends between faces are barely tested. No measured case had a halogen, a precursor or a large ligand, or was on Mo or a silicide.", "Against 9 binding energies of H, O and small molecules on Ru, Rh and Ir, derived from measurements, the mean absolute error was 0.33 eV (29% of the mean size) in rev-vdW-DF2, 0.49 (43%) in r²SCAN+rVV10, 0.33 (29%) in optB88-vdW and 0.29 (25%) in RPBE. In rev-vdW-DF2, all of them were too strong. RPBE's error is mostly that of NH₃ and two alkanes, which it binds too weakly or not at all. In rev-vdW-DF2, 7 differences between them of over 0.2 eV (0.61 on average) were 25% off, and 100% had the right sign. So rev-vdW-DF2 missed our pass mark (0.2 eV and 25%, with differences under 50% off and 85% right in sign). Trends between faces are barely tested. No measured case had a halogen, a precursor or a large ligand, or was on Mo or a compound."], "this_network": {"fragments": 95, "steps": {"with a saddle": 169, "with no saddle on their lowest proposed path": 3, "with an estimated top": 5}, "layers": 13}, "how_steps_are_given": "Each functional's list is the reaction energy and the barrier (electronic, in eV), and log10 of the rate constant per second at 200, 300 and 400 °C. All are for the bare face, and count from reactants that lie apart, so crowding changes them. A rate is the constant times each reactant's coverage, and a landing's is for one site at its dose's pressure. The bonds and the prefactor are rev-vdW-DF2's, and the prefactor goes with the electronic barrier at 300 °C. The lists of fastest steps rank only scissions, chosen transfers and desorption, and not additions or most other reverse steps, which may be faster.", "cycle": {"simulation": "rev-vdW-DF2's at 300 °C", "outcome": "self-limited growth", "its last cycle's balance for each Ru atom, to two figures, without traces but with side reactions, which an endless supply of gas can make huge": "Ru(C2H5)Cp(CO)2(g) + 5.1e+06 O3(g) → Ru(s) + 0.52 C2H4(g) + 7 CO2(g) + 0.91 CO(g) + 2.3 H2(g) + 7.7e+06 O2(g) + 1.6 H2O(g)", "route": "One closed route along that cycle's net flows, for one unit of Ru. Others run beside it, so its net reaction needn't be the balance.", "net": {"reaction": "Ru(C2H5)Cp(CO)2(g) + 71/12 O3(g) → Ru(s) + 9 CO2(g) + 13/4 H2(g) + 7/4 H2O(g)", "electronic energy, and free energy at 200, 300 and 400 °C with each gas at 1 bar, in eV": {"rev-vdW-DF2": [-44.16, -48.66, -49.53, -50.4], "r²SCAN+rVV10": [-46.39, -50.89, -51.76, -52.63], "optB88-vdW": [-44.5, -49.0, -49.88, -50.75], "RPBE": [-44.6, -49.09, -49.97, -50.84]}, "agreement": "The functionals agree on the sign at 300 °C, where they differ by up to 2.23 eV, or 4% of its mean size.", "by_other_methods": {"about": "Enthalpy at 298 K, partly from measurement. The gases and the solid's free atoms are in each method, in Gaussians, with rev-vdW-DF2's vibrations. The atoms condense by their elements' measured enthalpies of sublimation (CRC Handbook, 2000), and a compound forms from its elements in rev-vdW-DF2. It has no spin–orbit coupling, whose lowering of a heavy atom would put deposition further downhill. No rate or simulation uses it. Against the tabulated enthalpies of 12 reductions of gaseous halides and oxides by H₂, the mean absolute error was 0.46 eV (20% of the mean size) in ωB97M-V, 0.55 (23%) in ωB97M(2) and 0.35 (15%) in CCSD(T). So ωB97M-V missed our pass mark (0.5 eV and 15%). On the 26 reactions by which the slabs' methods were checked, the mean absolute error was 0.72 eV (21% of the mean size) in ωB97M-V, 0.85 (25%) in ωB97M(2) and 0.32 (9.4%) in CCSD(T). On the 3 that burn ligands, the mean absolute error was 1.68 eV (2.7% of the mean size) in ωB97M-V, 1.68 (2.7%) in ωB97M(2) and 0.32 (2.1%) in CCSD(T) (on the 1 that gave a value). No scored case had Rh or Ir.", "enthalpy_at_25_°C_eV": {"CCSD(T)": -47.72, "ωB97M-V": -49.53, "ωB97M(2)": -48.76}}}, "doses": [{"dose": "Ru(C2H5)Cp(CO)2", "sum": "Ru(C2H5)Cp(CO)2(g) + 2 O* → Ru(s) + 7/4 CCHCHC* + 2 CO2(g) + 13/4 H2(g)", "steps": [{"step": "Ru(C2H5)Cp(CO)2(g) → Ru(C2H5)Cp(CO)2*", "rev-vdW-DF2": [-3.6, 0.0, 3.7, 3.7, 3.6], "r²SCAN+rVV10": [-4.15, 0.0, 3.7, 3.7, 3.6], "optB88-vdW": [-3.28, 0.0, 3.7, 3.7, 3.6], "RPBE": [-0.73, 0.0, 3.7, 3.5, 2.5]}, {"step": "Ru(C2H5)Cp(CO)2* → Ru(cyclo[CCHCHCHCH])(C2H5)(CO)2* + H*", "rev-vdW-DF2": [-1.54, 0.13, 13.0, 13.1, 13.1], "r²SCAN+rVV10": [-1.69, 0.07, 13.0, 13.1, 13.1], "optB88-vdW": [-1.5, 0.23, 12.3, 12.5, 12.6], "RPBE": [-1.41, 0.28, 11.7, 12.0, 12.2], "bonds_at_the_saddle": "C–H 1.54 Å", "log10_prefactor": 14.3}, {"step": "Ru(cyclo[CCHCHCHCH])(C2H5)(CO)2* → Ru(C2H5)(CO)2* + cyclo[CCHCHCHCH]*", "rev-vdW-DF2": [0.03, 0.88, 5.0, 6.6, 7.8], "r²SCAN+rVV10": [-0.05, 0.95, 4.2, 6.0, 7.2], "optB88-vdW": [0.13, 0.83, 5.5, 7.1, 8.2], "RPBE": [0.0, 0.63, 7.6, 8.8, 9.6], "bonds_at_the_saddle": "Ru–C 3.21 Å", "log10_prefactor": 14.3}, {"step": "Ru(C2H5)(CO)2* → Ru(C2H5)(CO)* + CO*", "rev-vdW-DF2": [-0.13, 0.09, 11.9, 12.0, 12.2], "r²SCAN+rVV10": [-0.07, 0.12, 11.6, 11.8, 11.9], "optB88-vdW": [-0.09, 0.07, 12.2, 12.3, 12.4], "RPBE": [-0.21, 0.01, 12.8, 12.8, 12.8], "bonds_at_the_saddle": "Ru–C 2.79 Å", "log10_prefactor": 12.9}, {"step": "cyclo[CCHCHCHCH]* → CHCHCHCCH*", "rev-vdW-DF2": [-0.46, 0.46, 8.4, 9.3, 9.8], "r²SCAN+rVV10": [-0.54, 0.48, 8.2, 9.1, 9.7], "optB88-vdW": [-0.4, 0.49, 8.1, 9.0, 9.6], "RPBE": [-0.42, 0.47, 8.4, 9.2, 9.8], "bonds_at_the_saddle": "C–C 1.89 Å", "log10_prefactor": 13.3}, {"step": "Ru(C2H5)(CO)* → Ru(C2H5)* + CO*", "rev-vdW-DF2": [-0.28, 0.07, 12.1, 12.3, 12.5], "r²SCAN+rVV10": [-0.21, 0.11, 11.7, 11.9, 12.1], "optB88-vdW": [-0.36, 0.0, 13.0, 13.1, 13.1], "RPBE": [-0.51, 0.0, 13.0, 13.1, 13.1], "bonds_at_the_saddle": "Ru–C 2.53 Å", "log10_prefactor": 12.9}, {"step": "CHCHCHCCH* → CHCCHCHC* + H*", "rev-vdW-DF2": [-0.4, 0.37, 10.4, 10.9, 11.3], "r²SCAN+rVV10": [-0.46, 0.38, 10.2, 10.8, 11.2], "optB88-vdW": [-0.36, 0.38, 10.2, 10.8, 11.2], "RPBE": [-0.41, 0.36, 10.4, 11.0, 11.4], "bonds_at_the_saddle": "C–H 1.61 Å", "log10_prefactor": 14.2}, {"step": "CHCCHCHC* → CCHCHC* + CH*", "rev-vdW-DF2": [-1.01, 0.57, 7.2, 8.2, 9.0], "r²SCAN+rVV10": [-1.15, 0.56, 7.3, 8.3, 9.0], "optB88-vdW": [-0.9, 0.65, 6.3, 7.5, 8.3], "RPBE": [-0.92, 0.62, 6.7, 7.8, 8.5], "bonds_at_the_saddle": "C–C 1.89 Å", "log10_prefactor": 13.2}, {"step": "Ru(C2H5)* → Ru(C2H4)* + H*", "rev-vdW-DF2": [-0.32, 0.28, 10.3, 10.7, 10.9], "r²SCAN+rVV10": [-0.42, 0.25, 10.6, 10.9, 11.1], "optB88-vdW": [-0.24, 0.37, 9.3, 9.9, 10.2], "RPBE": [-0.1, 0.43, 8.7, 9.3, 9.8], "bonds_at_the_saddle": "C–H 1.56 Å", "log10_prefactor": 13.1}, {"step": "Ru(C2H4)* → Ru* + C2H4*", "note": "Its top is the highest of several saddles.", "rev-vdW-DF2": [-0.1, 0.36, 8.7, 9.3, 9.7], "r²SCAN+rVV10": [-0.11, 0.33, 9.1, 9.5, 9.9], "optB88-vdW": [-0.01, 0.44, 7.9, 8.6, 9.0], "RPBE": [0.25, 0.7, 5.1, 6.3, 7.1], "bonds_at_the_saddle": "Ru–C 2.23 Å", "log10_prefactor": 12.4}, {"step": "C2H4* → CH2CH* + H*", "rev-vdW-DF2": [-0.28, 0.34, 10.5, 10.9, 11.2], "r²SCAN+rVV10": [-0.34, 0.35, 10.5, 10.9, 11.2], "optB88-vdW": [-0.21, 0.41, 9.8, 10.3, 10.7], "RPBE": [-0.24, 0.42, 9.7, 10.3, 10.7], "bonds_at_the_saddle": "C–H 1.53 Å", "log10_prefactor": 13.9}, {"step": "CH2CH* → C2H2* + H*", "rev-vdW-DF2": [-0.68, 0.08, 13.0, 13.1, 13.1], "r²SCAN+rVV10": [-0.77, 0.1, 12.9, 12.9, 12.9], "optB88-vdW": [-0.56, 0.11, 12.8, 12.9, 12.9], "RPBE": [-0.54, 0.19, 11.9, 12.1, 12.3], "bonds_at_the_saddle": "C–H 1.52 Å", "log10_prefactor": 13.8}, {"step": "C2H2* → CHC* + H*", "rev-vdW-DF2": [-0.27, 0.56, 8.4, 9.3, 9.9], "r²SCAN+rVV10": [-0.35, 0.57, 8.3, 9.2, 9.8], "optB88-vdW": [-0.2, 0.58, 8.3, 9.2, 9.8], "RPBE": [-0.2, 0.61, 7.9, 8.9, 9.6], "bonds_at_the_saddle": "C–H 1.49 Å", "log10_prefactor": 14.2}, {"step": "CO* + O* → CO2*", "times": "2", "rev-vdW-DF2": [1.28, 1.52, -3.3, -0.5, 1.5], "r²SCAN+rVV10": [1.24, 1.58, -4.0, -1.0, 1.0], "optB88-vdW": [1.27, 1.46, -2.7, 0.1, 2.0], "RPBE": [1.4, 1.51, -3.2, -0.4, 1.6], "bonds_at_the_saddle": "C–O 1.68 Å", "log10_prefactor": 12.9}, {"step": "CO2* → CO2(g)", "times": "2", "rev-vdW-DF2": [0.86, 0.86, 7.4, 9.0, 10.1], "r²SCAN+rVV10": [1.14, 1.14, 4.4, 6.5, 8.0], "optB88-vdW": [0.79, 0.79, 8.1, 9.6, 10.6], "RPBE": [-0.15, 0.0, 13.0, 13.1, 13.1], "log10_prefactor": 16.5}, {"step": "CH* → C* + H*", "times": "1/2", "rev-vdW-DF2": [-0.12, 0.9, 5.1, 6.6, 7.6], "r²SCAN+rVV10": [-0.23, 0.88, 5.3, 6.8, 7.8], "optB88-vdW": [-0.03, 1.01, 4.0, 5.7, 6.8], "RPBE": [-0.03, 0.97, 4.4, 6.0, 7.1], "bonds_at_the_saddle": "C–H 1.47 Å", "log10_prefactor": 14.5}, {"step": "CH* + C* → CHC*", "times": "1/2", "rev-vdW-DF2": [1.05, 1.58, -3.8, -0.8, 1.3], "r²SCAN+rVV10": [1.2, 1.72, -5.2, -2.0, 0.2], "optB88-vdW": [0.97, 1.55, -3.5, -0.6, 1.4], "RPBE": [0.96, 1.52, -3.1, -0.3, 1.7], "bonds_at_the_saddle": "C–C 1.92 Å", "log10_prefactor": 13.1}, {"step": "2 CHC* → CCHCHC*", "times": "3/4", "rev-vdW-DF2": [-0.2, 1.27, -0.8, 1.6, 3.3], "r²SCAN+rVV10": [-0.11, 1.41, -2.3, 0.4, 2.2], "optB88-vdW": [-0.28, 1.22, -0.3, 2.0, 3.6], "RPBE": [-0.21, 1.32, -1.3, 1.1, 2.9], "bonds_at_the_saddle": "C–C 2.02 Å", "log10_prefactor": 12.8}, {"step": "2 H* → H2*, with no saddle by assumption", "times": "13/4", "note": "Many starts of H2* fell apart as they relaxed on the learned potential PET-MAD, so the simulation lets it split and rejoin with no saddle, beside any path that has one. DFT didn't test that.", "reaction_energy_eV": {"rev-vdW-DF2": 0.81, "r²SCAN+rVV10": 0.92, "optB88-vdW": 0.74, "RPBE": 0.74}}, {"step": "H2* → H2(g)", "times": "13/4", "rev-vdW-DF2": [0.53, 0.53, 9.0, 9.9, 10.5], "r²SCAN+rVV10": [0.68, 0.68, 7.4, 8.6, 9.4], "optB88-vdW": [0.47, 0.47, 9.6, 10.4, 10.9], "RPBE": [0.32, 0.32, 11.3, 11.8, 12.1], "log10_prefactor": 14.6}, {"step": "Ru* → Ru(s)", "reaction_energy_eV": {"rev-vdW-DF2": -0.82, "r²SCAN+rVV10": -0.86, "optB88-vdW": -0.75, "RPBE": -0.7}}]}, {"dose": "O3", "sum": "7/4 CCHCHC* + 71/12 O3(g) → 7 CO2(g) + 7/4 H2O(g) + 2 O*", "steps": [{"step": "CCHCHC* → 2 CHC*", "times": "7/4", "rev-vdW-DF2": [0.2, 1.47, -1.1, 1.5, 3.4], "r²SCAN+rVV10": [0.11, 1.52, -1.6, 1.1, 3.0], "optB88-vdW": [0.28, 1.5, -1.4, 1.2, 3.1], "RPBE": [0.21, 1.53, -1.7, 1.0, 2.9], "bonds_at_the_saddle": "C–C 2.02 Å", "log10_prefactor": 14.5}, {"step": "O3(g) → 3 O*", "times": "71/12", "note": "No minimum was found for O3*, whose pieces stand for it.", "rev-vdW-DF2": [-10.74, 0.0, 5.1, 5.0, 5.0], "r²SCAN+rVV10": [-11.52, 0.0, 5.1, 5.0, 5.0], "optB88-vdW": [-10.78, 0.0, 5.1, 5.0, 5.0], "RPBE": [-9.54, 0.0, 5.1, 5.0, 5.0]}, {"step": "CHC* + O* → CHCO*", "times": "7/2", "rev-vdW-DF2": [0.94, 1.72, -5.5, -2.3, -0.1], "r²SCAN+rVV10": [0.98, 1.86, -7.0, -3.6, -1.1], "optB88-vdW": [0.91, 1.64, -4.6, -1.6, 0.6], "RPBE": [0.93, 1.72, -5.6, -2.4, -0.1], "bonds_at_the_saddle": "C–O 1.89 Å", "log10_prefactor": 12.8}, {"step": "CHCO* → CO* + CH*", "times": "7/2", "rev-vdW-DF2": [0.44, 8.9, 9.8, 10.3], "r²SCAN+rVV10": [-1.23, 0.53, 8.0, 9.0, 9.6], "optB88-vdW": [-1.2, 0.41, 9.2, 10.0, 10.5], "RPBE": [-1.37, 0.18, 11.7, 12.1, 12.3], "bonds_at_the_saddle": "C–C 1.73 Å", "log10_prefactor": 13.6}, {"step": "CH* + O* → HCO*", "times": "7/2", "rev-vdW-DF2": [1.33, 1.9, -7.3, -3.7, -1.2], "r²SCAN+rVV10": [1.44, 2.04, -8.8, -5.0, -2.3], "optB88-vdW": [1.26, 1.81, -6.4, -3.0, -0.6], "RPBE": [1.3, 1.89, -7.3, -3.7, -1.2], "bonds_at_the_saddle": "C–O 1.90 Å", "log10_prefactor": 12.9}, {"step": "HCO* → CO* + H*", "times": "7/2", "rev-vdW-DF2": [-0.67, 0.53, 9.0, 9.8, 10.4], "r²SCAN+rVV10": [-0.71, 0.48, 9.5, 10.3, 10.8], "optB88-vdW": [-0.6, 0.59, 8.3, 9.2, 9.9], "RPBE": [-0.81, 0.52, 9.1, 9.9, 10.5], "bonds_at_the_saddle": "C–H 1.49 Å", "log10_prefactor": 14.5}, {"step": "CO* + O* → CO2*", "times": "7", "values": "as above"}, {"step": "CO2* → CO2(g)", "times": "7", "values": "as above"}, {"step": "H* + O* → OH*", "times": "7/2", "rev-vdW-DF2": [0.59, 1.33, -0.3, 2.1, 3.8], "r²SCAN+rVV10": [0.61, 1.43, -1.4, 1.2, 3.0], "optB88-vdW": [0.55, 1.32, -0.2, 2.1, 3.8], "RPBE": [0.6, 1.34, -0.4, 2.0, 3.7], "bonds_at_the_saddle": "O–H 1.35 Å", "log10_prefactor": 13.8}, {"step": "2 OH* → H2O* + O*", "times": "7/4", "rev-vdW-DF2": [0.23, 0.61, 6.4, 7.5, 8.3], "r²SCAN+rVV10": [0.36, 0.72, 5.2, 6.5, 7.4], "optB88-vdW": [0.21, 0.56, 6.9, 7.9, 8.6], "RPBE": [-0.07, 0.46, 8.0, 8.8, 9.4], "bonds_at_the_saddle": "O–H 1.05 Å, H–O 1.48 Å", "log10_prefactor": 12.8}, {"step": "H2O* → H2O(g)", "times": "7/4", "rev-vdW-DF2": [0.65, 0.65, 8.6, 9.6, 10.3], "r²SCAN+rVV10": [0.78, 0.78, 7.3, 8.5, 9.4], "optB88-vdW": [0.66, 0.66, 8.5, 9.6, 10.2], "RPBE": [0.26, 0.26, 12.8, 13.1, 13.1], "log10_prefactor": 15.4}]}]}, "competing_reactions": {"fastest_steps_of_each_reactant_and_ligand": {"Ru(C2H5)Cp(CO)2*": [{"step": "Ru(C2H5)Cp(CO)2* → Ru(cyclo[CCHCHCHCH])(C2H5)(CO)2* + H*", "values": "as above"}, {"step": "Ru(C2H5)Cp(CO)2* → Ru(C2H5)(CO)2* + (Cp)*", "note": "Its top is the highest of several saddles.", "rev-vdW-DF2": [-1.52, 0.24, 10.7, 11.1, 11.4], "r²SCAN+rVV10": [-1.71, 0.27, 10.5, 11.0, 11.3], "optB88-vdW": [-1.42, 0.24, 10.8, 11.2, 11.5], "RPBE": [-1.45, 0.28, 10.4, 10.9, 11.2], "bonds_at_the_saddle": "Ru–C 2.17 Å", "log10_prefactor": 13.3}, {"step": "Ru(C2H5)Cp(CO)2* → Ru(C2H5)Cp(CO)* + CO*", "rev-vdW-DF2": [0.4, 8.3, 9.1, 9.7], "r²SCAN+rVV10": [-1.3, 0.44, 7.9, 8.8, 9.5], "optB88-vdW": [0.25, 10.0, 10.5, 10.9], "RPBE": [-1.4, 0.18, 10.7, 11.1, 11.4], "bonds_at_the_saddle": "Ru–C 2.17 Å", "log10_prefactor": 12.7}, {"step": "Ru(C2H5)Cp(CO)2* → Ru(C2H5)Cp(CO)2(g)", "rev-vdW-DF2": [3.6, 3.6, -18.7, -11.9, -7.2], "r²SCAN+rVV10": [4.15, 4.15, -24.6, -16.8, -11.3], "optB88-vdW": [3.28, 3.28, -15.4, -9.2, -4.9], "RPBE": [0.73, 0.73, 11.8, 13.1, 13.1], "log10_prefactor": 19.7}], "C2H5*": [{"step": "C2H5* → C2H4* + H*", "rev-vdW-DF2": [-0.48, 0.23, 11.5, 11.7, 11.9], "r²SCAN+rVV10": [-0.56, 0.21, 11.7, 11.8, 12.0], "optB88-vdW": [-0.41, 0.31, 10.6, 11.0, 11.3], "RPBE": [-0.31, 0.36, 10.1, 10.6, 10.9], "bonds_at_the_saddle": "C–H 1.52 Å", "log10_prefactor": 13.7}, {"step": "C2H5* → CH3CH* + H*", "rev-vdW-DF2": [-0.51, 0.26, 11.4, 11.7, 11.9], "r²SCAN+rVV10": [-0.56, 0.27, 11.3, 11.6, 11.9], "optB88-vdW": [-0.43, 0.32, 10.8, 11.2, 11.5], "RPBE": [-0.5, 0.28, 11.2, 11.5, 11.8], "bonds_at_the_saddle": "C–H 1.56 Å", "log10_prefactor": 14.0}, {"step": "C2H5* → CH2* + CH3*", "rev-vdW-DF2": [-0.52, 0.92, 4.0, 5.6, 6.8], "r²SCAN+rVV10": [-0.63, 0.98, 3.3, 5.1, 6.3], "optB88-vdW": [-0.39, 0.94, 3.8, 5.5, 6.6], "RPBE": [-0.31, 0.97, 3.4, 5.1, 6.4], "bonds_at_the_saddle": "C–C 2.05 Å", "log10_prefactor": 13.7}], "(Cp)*": [{"step": "(Cp)* → cyclo[CCHCHCHCH]* + H*", "rev-vdW-DF2": [0.01, 0.65, 7.5, 8.5, 9.2], "r²SCAN+rVV10": [-0.04, 0.68, 7.2, 8.2, 9.0], "optB88-vdW": [0.06, 0.69, 7.1, 8.1, 8.9], "RPBE": [0.04, 0.68, 7.2, 8.2, 9.0], "bonds_at_the_saddle": "C–H 1.65 Å", "log10_prefactor": 14.2}, {"step": "(Cp)* → CHCHCHCHCH*", "rev-vdW-DF2": [-0.06, 0.56, 7.4, 8.4, 9.1], "r²SCAN+rVV10": [-0.18, 0.58, 7.2, 8.2, 8.9], "optB88-vdW": [0.01, 0.6, 7.0, 8.1, 8.8], "RPBE": [-0.07, 0.58, 7.2, 8.2, 9.0], "bonds_at_the_saddle": "C–C 1.94 Å", "log10_prefactor": 13.3}, {"step": "(Cp)* + O* → cyclo[CCHCHCHCH]* + OH*", "rev-vdW-DF2": [0.6, 1.48, -1.7, 0.9, 2.7], "r²SCAN+rVV10": [0.57, 1.55, -2.4, 0.3, 2.3], "optB88-vdW": [0.61, 1.45, -1.4, 1.2, 3.0], "RPBE": [0.64, 1.44, -1.3, 1.3, 3.1], "bonds_at_the_saddle": "C–H 1.45 Å, H–O 1.19 Å", "log10_prefactor": 13.9}], "CO*": [{"step": "CO* → C* + O*", "rev-vdW-DF2": [-0.78, 1.51, -3.3, -0.5, 1.4], "r²SCAN+rVV10": [-0.95, 1.5, -3.2, -0.5, 1.4], "optB88-vdW": [-0.69, 1.59, -4.1, -1.3, 0.8], "RPBE": [-0.52, 1.73, -5.6, -2.5, -0.3], "bonds_at_the_saddle": "C–O 1.76 Å", "log10_prefactor": 12.7}, {"step": "CO* → CO(g)", "rev-vdW-DF2": [2.19, 2.19, -6.9, -2.9, -0.2], "r²SCAN+rVV10": [2.37, 2.37, -8.8, -4.5, -1.5], "optB88-vdW": [2.07, 2.07, -5.6, -1.8, 0.7], "RPBE": [1.63, 1.63, -0.9, 2.0, 4.0], "log10_prefactor": 16.3}]}, "the_precursor_alone": {"about": "One dose and purge of the precursor on the clean face at 400 °C, in rev-vdW-DF2's simulation.", "gases_given_off_less_taken_up_per_nm2": {"H2(g)": 7.1, "CO(g)": 6.3, "Ru(C2H5)Cp(CO)2(g)": -3.1, "C2H4(g)": 2.1}, "left_on_each_nm2": {"CCHCHC*": 4.4, "C2*": 0.079}, "one_of_its_routes": "Ru(C2H5)Cp(CO)2(g) → Ru(s) + 5/4 CCHCHC* + C2H4(g) + 2 CO(g) + 7/4 H2(g)", "steps": [{"step": "Ru(C2H5)Cp(CO)2(g) → Ru(C2H5)Cp(CO)2*", "values": "as above"}, {"step": "Ru(C2H5)Cp(CO)2* → Ru(cyclo[CCHCHCHCH])(C2H5)(CO)2* + H*", "values": "as above"}, {"step": "Ru(cyclo[CCHCHCHCH])(C2H5)(CO)2* → Ru(C2H5)(CO)2* + cyclo[CCHCHCHCH]*", "values": "as above"}, {"step": "Ru(C2H5)(CO)2* → Ru(C2H5)(CO)* + CO*", "values": "as above"}, {"step": "cyclo[CCHCHCHCH]* → CHCHCHCCH*", "values": "as above"}, {"step": "Ru(C2H5)(CO)* → Ru(C2H5)* + CO*", "values": "as above"}, {"step": "CHCHCHCCH* → CHCCHCHC* + H*", "values": "as above"}, {"step": "CHCCHCHC* → CCHCHC* + CH*", "values": "as above"}, {"step": "Ru(C2H5)* → Ru(C2H4)* + H*", "values": "as above"}, {"step": "Ru(C2H4)* → Ru* + C2H4*", "values": "as above"}, {"step": "C2H4* → C2H4(g)", "rev-vdW-DF2": [1.64, 1.64, -0.6, 2.4, 4.5], "r²SCAN+rVV10": [1.9, 1.9, -3.4, 0.1, 2.6], "optB88-vdW": [1.51, 1.51, 0.8, 3.6, 5.5], "RPBE": [0.77, 0.77, 8.6, 10.1, 11.0], "log10_prefactor": 16.9}, {"step": "CO* → CO(g)", "times": "2", "values": "as above"}, {"step": "CH* → C* + H*", "times": "1/2", "values": "as above"}, {"step": "CH* + C* → CHC*", "times": "1/2", "values": "as above"}, {"step": "2 CHC* → CCHCHC*", "times": "1/4", "values": "as above"}, {"step": "2 H* → H2*, with no saddle by assumption", "times": "7/4", "values": "as above"}, {"step": "H2* → H2(g)", "times": "7/4", "values": "as above"}, {"step": "Ru* → Ru(s)", "values": "as above"}]}, "by_thermodynamics": {"about": "Each reactant's most favourable overall reaction by itself or with the film, whatever its rate, among the calculated solids and this network's gases, by rev-vdW-DF2's free energy at 300 °C.", "Ru(C2H5)Cp(CO)2": {"reaction": "Ru(C2H5)Cp(CO)2(g) → Ru(s) + 11/2 C(s) + CO2(g) + 5/2 CH4(g)", "electronic energy, and free energy at 200, 300 and 400 °C with each gas at 1 bar, in eV": {"rev-vdW-DF2": [-3.8, -5.16, -5.42, -5.66], "r²SCAN+rVV10": [-3.84, -5.2, -5.46, -5.7], "optB88-vdW": [-3.78, -5.14, -5.4, -5.64], "RPBE": [-3.04, -4.4, -4.66, -4.9]}, "agreement": "The functionals agree on the sign at 300 °C, where they differ by up to 0.80 eV, or 15% of its mean size."}, "O3": {"reaction": "3/2 Ru(s) + O3(g) → 3/2 RuO2(s)", "electronic energy, and free energy at 200, 300 and 400 °C with each gas at 1 bar, in eV": {"rev-vdW-DF2": [-6.59, -5.51, -5.3, -5.09], "r²SCAN+rVV10": [-7.4, -6.32, -6.11, -5.9], "optB88-vdW": [-7.05, -5.96, -5.75, -5.54], "RPBE": [-5.23, -4.15, -3.94, -3.73]}, "agreement": "The functionals agree on the sign at 300 °C, where they differ by up to 2.17 eV, or 41% of its mean size."}}, "decomposition_in_the_gas": {"method": "Single points in Gaussian bases in our DFT code, on PBE0-D3(BJ) structures, for the single steps that a search with the learned potential OrbMol-v2 found likeliest. Saddles have transition-state theory's rates, and bonds that break without one a ceiling, from rejoining at every collision. The rates are for 10 Pa of the vapour in 100 Pa of N2, and are forward ones alone, so less is lost where the products rejoin. Surfaces, chains and routes of several steps aren't counted, and can be far faster. Against 5 measured rates of silanes' and aluminium alkyls' eliminations at high pressure, the rates were off by a mean factor of 18.1 in ωB97M-V, 19.8 in PBE0-D3(BJ) and 86.0 in r²SCAN-D4. As free-energy barriers, in ωB97M-V, 8 differences between them of over 0.2 eV (0.68 on average) were 29% off, and 100% had the right sign. So ωB97M-V missed our pass mark (tenfold, with differences under 50% off and 85% right in sign). No transition metal's rate was checked, nor the slowing at low pressure. These rates aren't in the simulation.", "Ru(C2H5)Cp(CO)2": {"fastest_at_400_°C": "Ru(C2H5)Cp(CO)2 → Ru(C2H5)Cp(CO) + CO", "doubts": ["Some of these results are doubtful; see the notes after them."], "log10 of a ceiling on the calculated channels' forward rate per second at 200, 300 and 400 °C": {"ωB97M-V": [3.2, 5.5, 6.3], "PBE0-D3(BJ)": [0.2, 3.3, 5.4], "r²SCAN-D4": [-1.3, 2.2, 4.7], "ωB97M(2)": [2.0, 4.7, 6.1], "CCSD(T)": [2.4, 5.0, 6.2]}, "notes_on_the_results": {"doubts": ["In Ru(C2H5)Cp(CO) a C–H bond fills the empty site, and has to be displaced for the products to rejoin, so the ceiling may be far too high."]}}, "O3": {"fastest_at_400_°C": "O3 → O2 + O", "log10 of a ceiling on the calculated channels' forward rate per second at 200, 300 and 400 °C": {"ωB97M-V": [0.5, 1.8, 2.7], "PBE0-D3(BJ)": [0.5, 1.8, 2.7], "r²SCAN-D4": [-1.4, 0.2, 1.4], "ωB97M(2)": [0.3, 1.6, 2.5], "CCSD(T)": [-1.6, 0.1, 1.3]}}}}, "simulated_growth": {"about": "Simulated every 25 °C. Growth is the metal's atoms a nm² in the last cycle, and counts from 0.15. It's unlimited, as in chemical vapour deposition, if it's over 30 or if a dose of the precursor by itself still deposits over a quarter as much after 200 to 1,900 s of it, on the shared steps, which lack any traps or routes that this cycle's add. That deposit may then still be changing, by tenfold or more. What one reactant deposits otherwise is named at about that share, and etching is a net loss of the metal. Such rates assume an endless supply of gas. Self-limited growth needn't be saturated, since the cycle may clear the residues that stop a reactant by itself. A window is where growth is self-limited, the metal's share of the deposit is within 9 at.% of the film's, the precursor doesn't go on depositing with its residues, and no foreign solid is named. One is named only if it's favoured at the end of every dose (in unlimited growth, of the precursor's), among the elements and the incomplete set of compounds, nearly all binary, that were calculated. The face also has to hold over one atom a nm² of each of its foreign elements, even if only in whole ligands, so a solid may be favoured within a window too. Of several, the one that gains most for each of its atoms is named, though another may be more stable. Wherever growth passed those tests as self-limited, up to five cycles were also run with the precursor's dose 100 times as long, and likewise with that of any co-reactant with Al or Zn. The precursor's part of a deposit is its metal, and that co-reactant's is all the rest. Unless that part was then under 4.5 atoms a nm², or under 7.5 times the usual growth, whole runs followed with the dose 10 and 100 times as long, and one that swings gives its mean. A rise from one length to the next is steep if each usual dose's length adds over 0.15 atoms a nm², and over a quarter of the usual growth. Growth doesn't count as self-limited where that part passes 45 atoms a nm² (80 for the precursor on a metal, with a co-reactant of Si or B, or with one of Al or Zn where the precursor alone deposits under 0.15) with or after a steep rise, even if it then levels off. Where the hundredfold dose gave under 45, but over 13.5 and over 22.5 times the usual growth, a dose 1,000 times as long was run too, which counts only if its own rise is steep. All those runs start from the clean face, which a longer dose can poison sooner, so a rise can be missed. The amounts are given up to 400 °C, and not for the further runs. All four functionals put every checked deposition from a halide, a carbonyl or RuO4 too far uphill, by about half of its enthalpy's mean size, so a lack of growth, or etching, may be false even where they agree.", "doubt": "The precursor's carbon has no sink in the model's main runs, so any that stays shuts the face, and limits the growth by assumption. A lack of deposition by the precursor alone, or a window's upper end, is therefore no sign that it's stable. In the other limit, if its carbon can also become graphite with no barrier, which may be too easy, the precursor alone first goes on depositing at 325 °C in rev-vdW-DF2. Only bare C atoms and chains become graphite, so any other fragments can jam the face, and delay that by over 100 K. RuO3 leaves as fast as its vapour pressure in the model allows at 650 °C in r²SCAN+rVV10. That rate is an upper bound, and the pressure can be several powers of ten off, so any etching, onset or end of growth there is unsure. Near or below the simulated amounts of O*, DFT's layers rebuild the face or react, so their saturation is unsure, and a real face may go on reacting. Whether rev-vdW-DF2 has a window rests on which adsorbates are assumed to crowd each other.", "rev-vdW-DF2": {"outcomes": {"50 to 150 °C": "no growth of Ru, with solid RuO2 favoured", "175 °C": "self-limited growth, with solid RuO2 favoured", "200 to 625 °C": "self-limited growth", "650 °C": "etching"}, "°C": [100, 150, 200, 250, 300, 350, 400], "Ru in a cycle": [0, 0, 2.0, 3.0, 3.1, 3.3, 4.2], "Ru from the precursor alone, with no sink for its carbon": [0, 0, 0, 0, 0, 0, 0], "Ru from the precursor alone, if its residues can form solids, and its carbon graphite, with no barrier": [0, 0, 0, 0, 0.026, 4.5, 6.3], "earlier_cycles_that_did_grow_where_the_last_doesn't,_if_ten_or_more": {"75 °C": 11}, "C left in broken ligands by its first dose": [12, 17, 17, 18, 18, 18, 18], "at_150_°C_where_the_cycles_give_no_growth": {"left_on_each_nm2": {"O*": 15, "CCHCHC*": 4.5}, "most_limiting_step": "None was confirmed. Making Ru(Cp)* → Ru* + (Cp)* ten times faster both ways raises the growth a few cycles later from 1.4e-05 to 3.4e-05, the most of 3 tried that pile up no residue, but that gain fades. Over the last 20 of 200 more cycles the mean growth is 5.4e-06 with that haste, and 7e-06 without. No other step was followed so long."}}, "r²SCAN+rVV10": {"outcomes": {"50 to 175 °C": "no growth of Ru, with solid RuO2 favoured", "200 °C": "self-limited growth, with solid RuO2 favoured", "225 to 650 °C": "self-limited growth"}, "°C": [100, 150, 200, 250, 300, 350, 400], "Ru in a cycle": [0, 0, 1.4, 2.9, 3.1, 3.2, 3.6], "Ru from the precursor alone, with no sink for its carbon": [0, 0, 0, 0, 0, 0, 0], "Ru from the precursor alone, if its residues can form solids, and its carbon graphite, with no barrier": [0, 0, 0, 0, 0, 0.3, 4.6], "earlier_cycles_that_did_grow_where_the_last_doesn't,_if_ten_or_more": {"100 °C": 16, "175 °C": 16}, "C left in broken ligands by its first dose": [10, 16, 17, 17, 18, 18, 18], "at_175_°C_where_the_cycles_give_no_growth": {"left_on_each_nm2": {"O*": 15, "CCHCHC*": 4.3}, "most_limiting_step": "CCHCHC* → 2 CHC*, in the dose and purge of O3. Its barrier on the bare face is 1.52 eV. Made ten times faster both ways, it raises the growth a few cycles later from 0.15 to 1.8, the most of 29 tried that pile up no residue. Over the last 20 of 200 more cycles the mean growth is 1.9 with that haste, and 0.15 without."}}, "optB88-vdW": {"outcomes": {"50 to 150 °C": "no growth of Ru, with solid RuO2 favoured", "175 °C": "self-limited growth, with solid RuO2 favoured", "200 to 625 °C": "self-limited growth", "650 °C": "etching"}, "°C": [100, 150, 200, 250, 300, 350, 400], "Ru in a cycle": [0.0059, 0, 1.1, 3.0, 3.1, 3.2, 3.7], "Ru from the precursor alone, with no sink for its carbon": [0, 0, 0, 0, 0, 0, 0], "Ru from the precursor alone, if its residues can form solids, and its carbon graphite, with no barrier": [0, 0, 0, 0, 0.01, 4.5, 5.7], "C left in broken ligands by its first dose": [12, 17, 17, 18, 18, 18, 18], "at_150_°C_where_the_cycles_give_no_growth": {"left_on_each_nm2": {"O*": 15, "CCHCHC*": 4.5}, "most_limiting_step": "None was confirmed. Making Ru(Cp)* → Ru* + (Cp)* ten times faster both ways raises the growth a few cycles later from 9.8e-06 to 1.6e-05, the most of 2 tried that pile up no residue, but that gain fades. Over the last 20 of 200 more cycles the mean growth is 4.3e-06 with that haste, and 4.3e-06 without. No other step was followed so long."}}, "RPBE": {"outcomes": {"50 to 175 °C": "no growth of Ru, with solid RuO2 favoured", "200 to 400 °C": "self-limited growth", "425 °C": "no growth of Ru", "450 to 650 °C": "etching"}, "°C": [100, 150, 200, 250, 300, 350, 400], "Ru in a cycle": [0, 0, 0.66, 0.95, 0.53, 0.33, 0.3], "Ru from the precursor alone, with no sink for its carbon": [0, 0, 0, 0, 0, 0, 0], "Ru from the precursor alone, if its residues can form solids, and its carbon graphite, with no barrier": [0.018, 0.014, 0.012, 0.012, 0.013, 0.011, 0.011], "earlier_cycles_that_did_grow_where_the_last_doesn't,_if_ten_or_more": {"150 °C": 10, "175 °C": 15}, "C left in broken ligands by its first dose": [6.4, 6.3, 7.6, 7.2, 4.8, 3.4, 3.2], "at_175_°C_where_the_cycles_give_no_growth": {"left_on_each_nm2": {"O*": 11, "CCHCHC*": 4.2, "C*": 0.065}, "most_limiting_step": "CCHCHC* → 2 CHC*, in the dose and purge of O3. Its barrier on the bare face is 1.53 eV. Made ten times faster both ways, it raises the growth a few cycles later from 0.086 to 0.66, the most of 37 tried that pile up no residue. Over the last 20 of 200 more cycles the mean growth is 0.73 with that haste, and 0.086 without."}}, "rev-vdW-DF2, if every adsorbate crowds every other": {"50 to 100 °C": "no growth of Ru, with solid RuO2 favoured", "125 to 375 °C": "no growth of Ru, with solid C favoured", "400 to 475 °C": "self-limited growth, with solid C favoured", "500 °C": "etching, with solid RuO2 favoured", "525 to 650 °C": "etching"}}, "one_simulated_cycle": {"about": "Cycle 3 of rev-vdW-DF2's simulation at 300 °C, on each nm². Only the largest amounts are given.", "doses": [{"dose": "Ru(C2H5)Cp(CO)2", "gases_given_off_less_taken_up": {"H2(g)": 7.2, "CO2(g)": 4.2, "Ru(C2H5)Cp(CO)2(g)": -3.1, "CO(g)": 2.8, "C2H4(g)": 1.6, "H2O(g)": 0.65}, "left_after_its_purge": {"O*": 7.4, "CCHCHC*": 4.4}}, {"dose": "O3", "gases_given_off_less_taken_up": {"O2(g)": 24000000, "O3(g)": -16000000, "CO2(g)": 18, "H2O(g)": 4.4}, "left_after_its_purge": {"O*": 13}}]}, "simulated_window_up_to_400_°C": {"rev-vdW-DF2": "200 to 400 °C", "r²SCAN+rVV10": "225 to 400 °C", "optB88-vdW": "200 to 400 °C", "RPBE": "200 to 400 °C", "agreement": "All have one, and share 225 to 400 °C.", "rev-vdW-DF2, if every adsorbate crowds every other": "none", "what the precursor's own deposition leaves of each window if its carbon can also become graphite with no barrier": {"rev-vdW-DF2": "200 to 300 °C", "r²SCAN+rVV10": "225 to 350 °C", "optB88-vdW": "200 to 300 °C", "RPBE": "200 to 400 °C"}, "caveat": "Within rev-vdW-DF2's window, a long dose of the precursor by itself favours solid C. It might go on decomposing on that solid, which the model can't show, so a real window may end far lower.", "solids_within_a_cycle": "At 300 °C rev-vdW-DF2 favours solid C after Ru(C2H5)Cp(CO)2, by 0.72 eV an atom; and RuO2 after O3, by 0.71 eV an atom. The model keeps such atoms on top, for another dose to remove, so a real film may be less pure, or that solid.", "self-limited growth, without the window's other conditions": {"rev-vdW-DF2": "175 to 400 °C", "r²SCAN+rVV10": "200 to 400 °C", "optB88-vdW": "175 to 400 °C", "RPBE": "200 to 400 °C"}}}